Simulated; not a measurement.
{"formula": "YAg5Se4", "space_group": "Immm", "property": "effective masses", "method": {"name": "r²SCAN without spin–orbit coupling or phonons, as the bare bands' conductivity masses, averaged over each edge's carriers at 300 K", "program": "The DFT code and BoltzTraP2 26.3.1"}, "notes": ["A carrier's mass is the harmonic mean over directions.", "The distance to the next band is the least at one k-point, among the states within 0.1 eV of the edge.", "The remaining notes are on the crystal's structure and ground state.", "r²SCAN puts Cu's and Ag's filled d levels too high, so such a compound's gap is typically 0.6 to 1.1 eV too narrow, and can close."], "caution": "Some of these results are doubtful; see the notes after them.", "structure": {"cell": {"a": 4.197, "b": 7.76, "c": 14.552}, "sites": [["Ag", "2a", 0, 0, 0], ["Ag", "8l", 0, 0.2373, 0.3173], ["Y", "2d", 0.5, 0, 0.5], ["Se", "4h", 0, 0.2609, 0.5], ["Se", "4j", 0.5, 0, 0.3004]], "relaxed_in": "r²SCAN", "starting_structure": "a calculated one from the Alexandria database"}, "values": {"electron_mass_mₑ": 0.073, "electron_masses_by_direction_mₑ": {"along a": 0.039, "along c": 0.12, "along b": 0.15}, "electron_density_of_states_mass_mₑ": 0.077, "effective_density_of_conduction_states_at_300_K_per_cm3": 5.3e+17, "conduction_bottom_at": "Γ", "distance_to_the_next_conduction_band_eV": 1.5, "hole_mass_mₑ": 0.23, "hole_masses_by_direction_mₑ": {"along a": 0.084, "along b": 1.1, "along c": 2.1}, "hole_density_of_states_mass_mₑ": 0.53, "effective_density_of_valence_states_at_300_K_per_cm3": 9.8e+18, "valence_top_at": "Γ", "distance_to_the_next_valence_band_eV": 0.29}, "ground_state": {"method": "r²SCAN", "program": "dft", "energy_above_hull_meV_per_atom": 66, "magnetic_order": "none"}, "notes_on_the_results": {"notes": ["The gap of these bands, 0.10 eV, is well under HSE06's with spin–orbit coupling, 0.53, so a light band's mass is probably too light."], "on_the_method": {"known_error": "These bands' gap is far from HSE06's, which our tests don't cover, and a light band's mass can then be off by a factor of two or more."}}, "run_times": {"this_property": ["r²SCAN single point with band energies (10 atoms, 120 k-points, bands at 51 k-points): 18 s on 4 vCPUs (AMD EPYC).", "r²SCAN single point with band energies, 5 runs (10 atoms, 120 k-points): from 10 s (bands at 132 k-points) to 17 s (bands at 320 k-points) on 16 vCPUs (AMD EPYC), summing to 68 s.", "BoltzTraP2, band interpolation and Boltzmann transport (10 atoms, 3 bands, 639 irreducible k-points): 21 s on 4 vCPUs (AMD EPYC).", "Together these used 21 vCPU-minutes."]}}